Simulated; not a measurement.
{"formula": "Ca2GeSe4", "space_group": "P2_1", "property": "band gap", "method": {"name": "HSE06, without phonons or spin–orbit coupling, but for the values that name the coupling", "program": "dft", "known_error": "In our tests on 150 semiconductors to which it gave 1 to 4 eV, HSE06 missed the measured gap by 0.3 eV on average, and was up to about 1 eV too narrow in ionic ones."}, "notes": ["In our tests on 16 gaps under 4 eV, HSE06 with the coupling was 0.2 eV narrower than measured on average, and it can be 1 eV narrower in an ionic crystal."], "caution": "The crystal's structure or ground state is in some doubt; see the notes after the results.", "values": {"band_gap_eV": 2.43, "gap_type": "direct", "valence_top_at": "Γ", "conduction_bottom_at": "Γ", "least_direct_gap_eV": 2.43, "band_gap_with_spin_orbit_eV": 2.34}, "structure": {"cell": {"a": 6.794, "b": 7.039, "c": 7.92, "beta": 107.35}, "sites": [["Ca", "2a", 0.2267, 0, 0.0559], ["Ca", "2a", 0.2432, 0.0226, 0.5604], ["Ge", "2a", 0.2372, 0.4642, 0.8097], ["Se", "2a", 0.0229, 0.7289, 0.2616], ["Se", "2a", 0.0268, 0.7361, 0.7545], ["Se", "2a", 0.4335, 0.3992, 0.1012], ["Se", "2a", 0.4346, 0.4162, 0.6151]], "relaxed_in": "r²SCAN+rVV10", "starting_structure": "a calculated one from the Open Quantum Materials Database"}, "ground_state": {"method": "r²SCAN+rVV10", "program": "dft", "energy_above_hull_meV_per_atom": 58, "band_gap_eV": 1.88, "magnetic_order": "none"}, "notes_on_the_results": {"notes": ["The gap with spin–orbit coupling is HSE06's, less the 0.09 eV that the coupling takes from the gap in r²SCAN on this structure.", "The remaining notes are on the crystal's structure and ground state.", "Another structure of this formula, one built by analogy with a form of Ca₂SiSe₄, in space group Pnma, lies 38 meV per atom below the crystal."]}, "run_times": {"this_property": ["HSE06 single point with band energies (14 atoms, 24 k-points, bands at 4 k-points): 22 s on 16 vCPUs (AMD EPYC).", "r²SCAN single point (14 atoms, 24 k-points): 17 s on 4 vCPUs (Intel Xeon).", "r²SCAN single point (14 atoms, 120 k-points): 21 s on 16 vCPUs (Intel Xeon).", "r²SCAN single point with band energies (14 atoms, 24 k-points, bands at 84 k-points): 24 s on 16 vCPUs (Intel Xeon).", "r²SCAN single point with band energies, 2 runs (14 atoms, 24 k-points): 33 s (bands at 15 k-points) and 35 s (bands at 20 k-points) on 4 vCPUs (Intel Xeon).", "r²SCAN+SOC single point with band energies (14 atoms, 24 k-points, with a search for the band edges over many further k-points): 3.5 min on 16 vCPUs (Intel Xeon).", "Together these used 80 vCPU-minutes.", "Of these, the runs added for a study of the band edges with spin–orbit coupling (methods run: r²SCAN, r²SCAN+SOC) used 74 vCPU-minutes.", "A calculation may also rest on runs that weren't added for it."]}}